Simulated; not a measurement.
{"formula": "Bi4S3", "space_group": "R-3m", "property": "phonon-limited electrical resistivity", "method": {"name": "An attempt at harmonic phonons and their coupling to the electrons by linear response in r²SCAN, without spin–orbit coupling, and then at the Boltzmann equation, whose result our own script scales to the converged plasma energy", "program": "dft"}, "notes": ["Spin–orbit coupling is left out, which may matter with Bi.", "The second relaxation and the linear response have no dispersion forces."], "caution": "Some of these results are doubtful; see the notes after them.", "structure": {"cell": {"a": 4.163, "c": 39.859}, "sites": [["Bi", "6c", 0, 0, 0.1442], ["Bi", "6c", 0, 0, 0.2892], ["S", "3a", 0, 0, 0], ["S", "6c", 0, 0, 0.412]], "relaxed_in": "r²SCAN+rVV10", "starting_structure": "a calculated one from the Open Quantum Materials Database"}, "values": {"resistivity_300K_microohm_cm": null}, "ground_state": {"method": "r²SCAN+rVV10", "program": "dft", "energy_above_hull_meV_per_atom": 42, "magnetic_order": "none"}, "notes_on_the_results": {"notes": ["No value is given. It is a semimetal or a poor metal, with a plasma energy of 1.3 eV in r²SCAN, whose few carriers depend too much on the functional and the mesh.", "The run's numbers follow all the same. They may be far off.", "The DFT code relaxed the crystal again in r²SCAN, where its volume is 6.0% larger, its cell's proportions change by 8% and its atoms move by up to 0.17 Å. Linear response gave its harmonic phonons and their coupling to the electrons, on a mesh that stands for a supercell 17 Å wide. The electrons' smearing of 0.4 eV, with which the phonons were calculated, can hide a weak charge-density wave. For the sums over the Fermi surface, the phonons and their coupling were interpolated onto a much denser mesh.", "By the Boltzmann equation, phonons give a perfect crystal 165 μΩ cm at 300 K, as the inverse of its mean conductivity. It is 112 in the plane of a and b, and 2336 along c.", "Carriers, in r²SCAN: a plasma energy of 1.30 eV, 0.09 states per eV per atom at the Fermi level, and a root mean square speed of 0.48 × 10⁶ m/s. The plasma energy is a root mean square over directions. It is 1.57 in the plane of a and b, and 0.350 along c. The density of states is averaged over much less than 0.1 eV, and a mean over that range differs from it.", "Scattering: λ = 0.24, and λ_tr = 0.26 with each collision counted by how much it turns the current. Half of λ_tr comes from phonons under 6.4 meV. The lifetime, by Drude's formula, is 17.6 fs.", "In μΩ cm, the resistivity is 1207 λ_tr over the square of the plasma energy in eV, times 0.98 for how fully 300 K excites the phonons, and times 0.89 for the rest: the current favours the states that scatter least, and the bands change within kT of the Fermi level. With only the temperature and the phonons' excitation changed, as in Ziman's formula, it rises by 0.345% per K at 300 K, and falls to 34.8 μΩ cm at 77 K, where that formula errs high. Half of the resistivity at 77 K comes from phonons under 3.2 meV.", "The mean free path, weighted by the current, is 11.2 nm. A square wire 8 nm wide along a, the best of three directions at right angles, would have 209 μΩ cm, if its walls scatter every electron diffusely. Wires in other directions may differ: in our two tests on cubic metals, they gave up to 7% more in NiAl, and about twice as much in ReO₃.", "By Drude's formula, the resistivity is scaled from the plasma energy on the Fermi surface's mesh to the converged one. The mean free path isn't scaled, and its change with the mesh isn't given. With an eighth of the points on the mesh for the Fermi surface, the resistivity comes out 14% lower, and changes by up to 14% along single directions, and the wire's differs by 8%. That is usually mostly the coarser mesh's own error, and no error bar. The full mesh's density of states is within 3% of the converged one. The phonons' own mesh wasn't refined. At q = (0, 0, 1.5) and q = (0.5, 0, 0.5) in the reciprocal axes of the cell that is given, where a distortion would double the primitive cell, the phonons are merely interpolated, so an instability there could be missed.", "The remaining notes are on the crystal's structure and ground state.", "Learned potentials relaxed some other structures of this formula and put them higher, and DFT didn't calculate them, so one may still be lower.", "Spin–orbit coupling takes the ground state's density of states at the Fermi level from 0.12 to 0.09 per eV per atom."], "on_the_method": {"known_error": "In our tests it gave 0.35 to 1.6 times the measured resistivities of 37 compounds, and typically 0.85 times. Those runs had passed the checks that this one failed."}}, "run_times": {"this_property": ["r²SCAN single point (7 atoms, 64 k-points): 7 s on 4 vCPUs (Intel Xeon).", "r²SCAN relaxation (7 atoms, 196 k-points, 8 steps): 23 s on 4 vCPUs (Intel Xeon).", "r²SCAN relaxation (7 atoms, 432 k-points, 7 steps): 7 s on 16 vCPUs (AMD EPYC).", "r²SCAN DFPT electron–phonon coupling with its ground state, Boltzmann resistivity and Eliashberg equations (7 atoms, 128 k-points, 16-point q-mesh, 3,456-point fine k- and q-mesh): 31 min on 60 vCPUs (Intel Xeon).", "Together these used 31 vCPU-hours."]}}